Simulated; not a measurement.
{"formula": "AlPSe4", "space_group": "C2/c", "property": "electronic permittivity and Born charges", "method": {"name": "HSE06 perturbation theory, with the ions held, on the structure from r²SCAN+rVV10", "program": "dft", "known_error": "In our tests of HSE06 on 19 crystals without moments, the electronic permittivity was typically 2% from the measured one, and at worst 35% too low."}, "notes": ["The indices and the reflectance, at normal incidence, hold well below the gap and above the vibrations, and the polarisability is by Clausius and Mossotti's relation. A single permittivity is a mean over directions, and the single index and the reflectance follow from the mean electronic permittivity. The principal indices are listed lowest first, and the birefringence is their spread.", "Tensors have x along a and y in the plane of a and b, and a Born tensor is that of the atom at its site's listed position, with a row for each direction of the field. An element's sites are numbered in the structure's order.", "The structure's stability wasn't tested in HSE06.", "The remaining notes are on the crystal's structure and ground state.", "The gap in r²SCAN+rVV10 is typically 20 to 30% too narrow, by our tests."], "caution": "The crystal's structure or ground state is in some doubt; see the notes after the results.", "structure": {"cell": {"a": 11.157, "b": 5.969, "c": 11.223, "beta": 115.99}, "sites": [["Al", "4e", 0, 0.0608, 0.25], ["P", "4e", 0, 0.5603, 0.25], ["Se", "8f", 0.046, 0.2113, 0.9211], ["Se", "8f", 0.1722, 0.3333, 0.2953]], "relaxed_in": "r²SCAN+rVV10", "starting_structure": "a calculated one from the Open Quantum Materials Database"}, "values": {"electronic_permittivity": 4.92, "refractive_index": 2.22, "principal_refractive_indices": [2.058, 2.143, 2.435], "birefringence": 0.377, "reflectance_below_the_gap": 0.143, "electronic_polarisability_Å3_per_formula_unit": 22.7, "electronic_permittivity_tensor": [[4.51, 0, -0.15], [0, 5.93, 0], [-0.15, 0, 4.32]], "born_charges_e": [{"site": "Al", "mean": 2.22, "tensor": [[1.4, 0, -0.12], [0, 3.97, 0], [-0.08, 0, 1.29]]}, {"site": "P", "mean": 2.13, "tensor": [[1.29, 0, -0.07], [0, 3.64, 0], [0.11, 0, 1.46]]}, {"site": "Se1", "mean": -1.07, "tensor": [[-0.44, -0.03, 0.23], [0.03, -1.84, 0.18], [0.07, 0.05, -0.93]]}, {"site": "Se2", "mean": -1.11, "tensor": [[-0.91, -0.01, -0.14], [0.04, -1.96, 0.03], [-0.08, -0.04, -0.45]]}]}, "ground_state": {"method": "r²SCAN+rVV10", "program": "dft", "energy_above_hull_meV_per_atom": 18, "magnetic_order": "none"}, "notes_on_the_results": {"notes": ["The remaining notes are on the crystal's structure and ground state.", "The crystal's relaxation began in space group P-1 with 12 atoms in the primitive cell, and ended within 0.03 Å of the higher symmetry of space group C2/c.", "The crystal lies 18 meV per atom above another structure of this formula, one built by analogy with a form of AlPS₄, in space group P-42c."]}, "run_times": {"this_property": ["HSE06 single point (12 atoms, 18 k-points): 21 s on 16 vCPUs (Intel Xeon).", "HSE06 DFPT permittivity and Born charges with their ground state (12 atoms, 18 k-points, further k-points of its own for the field's response): 3.5 min on 32 vCPUs (Intel Xeon).", "Together these used 2.0 vCPU-hours."]}}